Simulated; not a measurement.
{"formula": "YbTaO4", "space_group": "P2/c", "property": "band gap", "method": {"name": "HSE06, without phonons or spin–orbit coupling", "program": "dft", "known_error": "We have no test on such magnets, and in our tests on 44 magnetic insulators of 3d metals HSE06 missed the measured gap by 0.7 eV on average."}, "notes": ["Spin–orbit coupling, which is left out, splits a partly filled f shell, and may change this gap markedly.", "The remaining notes are on the crystal's structure and ground state.", "r²SCAN binds trivalent Yb too weakly, by about 0.6 eV for each Yb atom beyond its usual error, and divalent YbCl₂ by 0.4, in our tests against measurement. It also puts Yb's filled 4f levels too high, which narrows the gap of a compound of divalent Yb or closes it.", "r²SCAN can choose the wrong magnetic order, or give one to a crystal that really has none."], "caution": "The crystal's structure or ground state is in some doubt; see the notes after the results.", "structure": {"cell": {"a": 5.073, "b": 5.389, "c": 5.248, "beta": 96.17}, "sites": [["Yb", "2e", 0, 0.2346, 0.25], ["Ta", "2f", 0.5, 0.6994, 0.25], ["O", "4g", 0.2502, 0.0778, 0.5942], ["O", "4g", 0.2656, 0.4379, 0.9923]], "relaxed_in": "r²SCAN", "starting_structure": "a calculated one from the Materials Project"}, "values": {"band_gap_eV": 4.61, "gap_type": "direct", "valence_top_at": "Γ", "conduction_bottom_at": "Γ", "least_direct_gap_eV": 4.61, "band_gap_with_spin_orbit_eV": null}, "ground_state": {"method": "r²SCAN", "program": "dft", "energy_above_hull_meV_per_atom": 0, "band_gap_eV": 0.94, "band_gap_with_spin_orbit_eV": 0.78, "magnetic_order": "ferromagnetic", "kind_of_order_is_decided_in_this_method": false}, "notes_on_the_results": {"notes": ["Both edges belong to the minority spin.", "HSE06 with spin–orbit coupling isn't set up here for magnets. The change that the coupling makes in r²SCAN would leave a gap of 4.45 eV, but what it does to this partly filled shell there needn't hold in HSE06.", "The remaining notes are on the crystal's structure and ground state.", "The magnetic order is undecided, since the lowest states are too close to rank with confidence.", "The gap depends on the order: in r²SCAN and on the same k-points, another state, with opposed spins and no net moment, has a gap that is 0.11 eV wider."]}, "run_times": {"this_property": ["HSE06 single point with band energies (12 atoms, 54 k-points, bands at 12 k-points, spin-polarised): 5.2 min on 16 vCPUs (AMD EPYC)."]}}